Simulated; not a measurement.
{"formula": "LiCdPO4", "space_group": "Pna2_1", "property": "Pockels effect", "method": {"name": "r²SCAN perturbation theory for χ⁽²⁾, the Raman tensors, the Born charges and the vibrations at Γ, in a clamped cell at 0 K and at low optical frequency", "program": "The DFT code, with our own scripts for combining those by Veithen, Gonze and Ghosez's formula", "known_error": "In our tests on ten bulk crystals with gaps over 1.5 eV in r²SCAN, a main entry was typically 16% from the measured one and 0.6 to 1.3 times it, but three or four times off against films of AlN and GaN, and other entries were rougher."}, "notes": ["r is in Voigt's notation, with x, y and z along a, b and c. Symmetry gives the entries that aren't listed, and all change sign in the inverted crystal.", "Each largest value is over all polarisations of the light and directions of the field. The field's sense, which isn't given, is the one that makes r positive, and its parts' signs follow that.", "A field E changes the refractive index n by −n³rE/2.", "The remaining notes are on the crystal's structure and ground state.", "The gap in r²SCAN is typically 20 to 30% too narrow, by our tests."], "structure": {"cell": {"a": 10.711, "b": 4.8, "c": 6.305}, "sites": [["Li", "4a", 0.0066, 0.0278, 0], ["Cd", "4a", 0.2166, 0.5489, 0.2638], ["P", "4a", 0.0874, 0.6082, 0.7682], ["O", "4a", 0.0462, 0.2706, 0.2658], ["O", "4a", 0.0917, 0.291, 0.7742], ["O", "4a", 0.1541, 0.7445, 0.9621], ["O", "4a", 0.1542, 0.7349, 0.5707]], "relaxed_in": "r²SCAN", "starting_structure": "a measured one from the Crystallography Open Database"}, "values": {"largest_r_pm_per_V": 1.31, "largest_n3r_pm_per_V": 6.22, "largest_n3r_over_the_permittivity_along_the_field_pm_per_V": 0.55, "of_the_largest_r": {"light_polarised": "along b", "field": "along c", "electrons_part_pm_per_V": 0.05, "ions_part_pm_per_V": 1.27, "clamped_permittivity_along_the_field": 11.2, "vibrations_that_give_most": [{"frequency_cm-1": 121, "part_pm_per_V": 0.49, "kinetic_energy": "41% on Cd, 32% on O and 20% on Li"}, {"frequency_cm-1": 65, "part_pm_per_V": 0.49, "kinetic_energy": "53% on Cd, 27% on O and 11% on Li"}, {"frequency_cm-1": 937, "part_pm_per_V": -0.37, "kinetic_energy": "77% on O and 23% on P"}]}, "r_pm_per_V": {"r23": -1.31, "r13": -0.66, "r42": -0.3, "r33": -0.26, "r51": -0.16}, "electrons_parts_pm_per_V": {"r23": -0.05, "r13": -0.01, "r42": -0.04, "r33": 0.04, "r51": -0.01}, "ions_parts_pm_per_V": {"r23": -1.27, "r13": -0.66, "r42": -0.25, "r33": -0.3, "r51": -0.15}, "refractive_indices_for_light_polarised": {"along a": 1.714, "along b": 1.68, "along c": 1.706}}, "ground_state": {"method": "r²SCAN", "program": "dft", "energy_above_hull_meV_per_atom": 0, "magnetic_order": "none"}, "notes_on_the_results": {"notes": ["The electrons' response keeps r²SCAN's own gap, which is about 4.1 eV on its k-mesh, though a mesh can miss the band edges. The cell is clamped, as above its acoustic resonances, so the part that a piezoelectric strain adds is left out.", "An assumed error of 0.06 eV/Å² in the force constants could change the largest r by about 0.13 pm/V.", "The product n³r is largest for about the same light and field as r.", "The ratio of n³r to the clamped permittivity along the field is largest for about the same light and field as r."]}, "run_times": {"this_property": ["r²SCAN DFPT Raman tensors and χ⁽²⁾ with their ground state (28 atoms, 24 k-points, 60-point k-mesh for the density and further k-points of its own for the field's response): 3.4 min on 16 vCPUs (Intel Xeon).", "r²SCAN DFPT Γ-point phonons, permittivity and Born charges with their ground state (28 atoms, 36 k-points, further k-points of its own for the field's response): 90 s on 16 vCPUs (AMD EPYC).", "Together these used 79 vCPU-minutes."]}}